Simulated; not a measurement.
{"formula": "Bi2MgTiO6", "space_group": "R3", "property": "electronic permittivity and Born charges", "method": {"name": "HSE06 perturbation theory, with the ions held, on the structure from r²SCAN", "program": "dft", "known_error": "In our tests of HSE06 on 19 crystals without moments, the electronic permittivity was typically 2% from the measured one, and at worst 35% too low."}, "notes": ["The indices and the reflectance, at normal incidence, hold well below the gap and above the vibrations, and the polarisability is by Clausius and Mossotti's relation. A single permittivity is a mean over directions, and the single index and the reflectance follow from the mean electronic permittivity. The principal indices are listed lowest first, and the birefringence is their spread.", "Tensors have x along a and y in the plane of a and b, and a Born tensor is that of the atom at its site's listed position, with a row for each direction of the field. An element's sites are numbered in the structure's order.", "The structure's stability wasn't tested in HSE06.", "The values leave out spin–orbit coupling.", "The remaining notes are on the crystal's structure and ground state.", "With spin–orbit coupling a gap in r²SCAN is usually too narrow, so it needn't be nearer the real one than the gap without."], "values": {"electronic_permittivity": 5.41, "refractive_index": 2.33, "principal_refractive_indices": [2.265, 2.355, 2.355], "birefringence": 0.091, "reflectance_below_the_gap": 0.159, "electronic_polarisability_Å3_per_formula_unit": 17.9, "electronic_permittivity_tensor": [[5.55, 0, 0], [0, 5.55, 0], [0, 0, 5.13]], "born_charges_e": [{"site": "Bi1", "mean": 4.43, "tensor": [[4.22, 0.23, 0], [-0.23, 4.22, 0], [0, 0, 4.85]]}, {"site": "Bi2", "mean": 4.85, "tensor": [[5.36, -0.39, 0], [0.39, 5.36, 0], [0, 0, 3.84]]}, {"site": "Mg", "mean": 2.48, "tensor": [[2.54, 0.1, 0], [-0.1, 2.54, 0], [0, 0, 2.35]]}, {"site": "Ti", "mean": 4.77, "tensor": [[5.04, 0.53, 0], [-0.53, 5.04, 0], [0, 0, 4.24]]}, {"site": "O1", "mean": -2.65, "tensor": [[-2.74, -0.75, 0.47], [-0.36, -2.52, 0.14], [0.49, -0.02, -2.68]]}, {"site": "O2", "mean": -2.86, "tensor": [[-3.27, 0.86, 0.18], [0.79, -2.91, 0.71], [0.13, 0.78, -2.41]]}]}, "structure": {"cell": {"a": 5.589, "c": 13.98}, "sites": [["Bi", "3a", 0, 0, 0], ["Bi", "3a", 0, 0, 0.493], ["Mg", "3a", 0, 0, 0.7162], ["Ti", "3a", 0, 0, 0.2173], ["O", "9b", 0.1041, 0.3623, 0.7821], ["O", "9b", 0.1108, 0.7722, 0.2795]], "relaxed_in": "r²SCAN", "starting_structure": "a calculated one from the Materials Project"}, "ground_state": {"method": "r²SCAN", "program": "dft", "energy_above_hull_meV_per_atom": 14, "magnetic_order": "none"}, "notes_on_the_results": {"notes": ["The remaining notes are on the crystal's structure and ground state.", "Without spin–orbit coupling, a wide gap in r²SCAN of an oxide of Bi is typically within about 10% of the measured edge of absorption."]}, "run_times": {"this_property": ["HSE06 single point (10 atoms, 3×3×3 k-mesh): 11 s on 16 vCPUs (Intel Xeon).", "HSE06 DFPT permittivity and Born charges with their ground state (10 atoms, 3×3×3 k-mesh, further k-points of its own for the field's response): 68 s on 16 vCPUs (Intel Xeon).", "Together these used 21 vCPU-minutes."]}}